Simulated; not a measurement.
{"reaction": "InH2(NEt2) → InH2(NHEt) + C2H4", "what": "Loss of an alkene from NEt2 in (diethylamido)dihydridoindium, in the gas", "ligands": {"NEt2": "diethylamido", "NHEt": "ethylamido"}, "about": "Each species is calculated as one uncharged molecule in vacuum, in its lowest form found, whatever its form in a real solid, liquid or vapour. Molecules are chosen to fill series, and some have never been made.", "series": ["Loss of an alkene from NEt2 in MH2(NEt2), in the gas", "Loss of an alkene from X in InH2X, in the gas", "Loss of an alkene from NEt2 in In(NEt2)Z2, in the gas"], "method": {"program": "The DFT code, in Gaussian basis sets, with all electrons and scalar relativity (X2C).", "structures": "Shapes, conformers and spins were searched with the learned potential OrbMol-v2. The lowest few of each spin were then relaxed in PBE0-D3(BJ), which also gave the harmonic vibrations. That used x2c-TZVPPall on C and H, and the energies' basis on other atoms.", "energies": "Single points on those structures, each with a search for lower electronic states, in x2c-TZVPPall (quadruple zeta from K on) with added diffuse functions, and with no counterpoise correction. Open shells are unrestricted, and so is a singlet where that lowers it. Each species has the spin that is lowest in ωB97M-V, which is the main method. ωB97M(2) is a double hybrid.", "CCSD(T)": "On restricted Hartree–Fock orbitals, in x2c-TZVPPall, plus MP2's change on going to x2c-QZVPPall with added diffuse functions. Hf to Hg instead have cc-pwCVTZ-PP and cc-pwCVQZ-PP, with core potentials. The valence is correlated, with any shells just under it, and the rest is frozen. It isn't extrapolated to a complete basis.", "thermal_terms": "An ideal gas at 1 bar, of rigid rotors with PBE0-D3(BJ)'s unscaled harmonic vibrations. The entropy of modes under about 100 cm⁻¹ is damped by Grimme's formula. Only one conformer counts, so entropies and free energies of floppy molecules are rough. All the methods share these terms, and the spin–orbit shift.", "charges_and_bond_orders": "Intrinsic charges and spin populations come from the DFT code's own form of intrinsic atomic orbitals, and bond orders are Wiberg–Mayer indices in similar orbitals.", "spin_orbit_coupling": "Its shift is that of self-consistent two-component PBE0, in a triple-zeta basis with spin–orbit core potentials on heavy atoms. A light degenerate radical has its first-order lowering instead, and a free F, Cl or Br atom has its hydride's shift plus that lowering (an atom's from the DFT code's built-in PBE atom)."}, "check_against_measurements": "This kind of step is unchecked, as the check had no such case. On 16 measured enthalpies of reductive elimination (of H2, CH4, SiH4 or a halogen, mostly from groups 13 and 14), ωB97M-V is off by a mean of 11 kJ/mol (3.7%), and passes the marks that were set beforehand.", "check_of_the_search": "Of 139 random reactions that were searched again, with 2.5 times the effort and other random starts, 0 of 263 species and 2 of 32 saddles came out over 4 kJ/mol lower. The largest fall in a barrier was 41 kJ/mol (13%). The reaction enthalpies moved by a mean of 0.1 kJ/mol (0.04%). That leaves out 1 whose repeat hadn't ended.", "products_less_reactants": {"enthalpy_at_298_K_kJ_per_mol": {"ωB97M-V": 72.6, "PBE0-D3(BJ)": 86.3, "r²SCAN-D4": 78.4, "ωB97M(2)": 75.7, "CCSD(T)": 71.3}, "agreement": "The 5 values agree on its sign. They span 15 kJ/mol, or 21% of ωB97M-V's.", "its_parts_kJ_per_mol": {"ωB97M-V electronic energy": 83.0, "spin–orbit shift": 0.0, "PBE0-D3(BJ) zero-point energy": -14.1, "heating to 298 K": 3.7}, "PBE0-D3(BJ)_entropy_at_298_K_J_per_mol_K": 166, "ωB97M-V_Gibbs_energy_at_1_bar_kJ_per_mol": {"298 K": 23, "500 K": -11, "700 K": -46}, "D3(BJ)_dispersion's_part_of_PBE0's_value_kJ_per_mol": 12.4}, "barrier": {"path": "One step, in the reactant's spin, in which a hydrogen moves from the alkyl group's second carbon to the ligand's donor atom, whose bond to that group breaks. No other mechanism was searched, and one may be faster.", "search": "It's the lowest found in 32 tries with the learned potential OrbMol-v2, refined in PBE0-D3(BJ). Only the potential's own saddle, which lies close by, was followed downhill to both sides.", "check_against_measurements": "This kind of step is unchecked, as the check had no such case. A check on 9 measured activation energies (of β-hydride elimination from alkyls of B, Al and Ga, and of the decay of SiH4, Si2H6 and GeH4) missed its marks, as only 5 gave a saddle in PBE0. With ωB97M-V added for such saddles, 9 of the same cases give one, and ωB97M-V is off by a mean of 10 kJ/mol (6.3%), and most on Si2H6, whose saddle lies under its products. Its changes between like molecules are 83% off, and too few are clear for a verdict.", "from_the_separate_reactants_to_the_saddle_without_tunnelling": {"enthalpy_at_298_K_kJ_per_mol": {"ωB97M-V": 273.8, "PBE0-D3(BJ)": 259.6, "r²SCAN-D4": 253.0, "ωB97M(2)": 275.8, "CCSD(T)": 270.8}, "agreement": "The 5 values agree on its sign. They span 23 kJ/mol, or 8% of ωB97M-V's.", "its_parts_kJ_per_mol": {"ωB97M-V electronic energy": 290.9, "spin–orbit shift": 0.0, "PBE0-D3(BJ) zero-point energy": -17.3, "heating to 298 K": 0.2}, "PBE0-D3(BJ)_entropy_at_298_K_J_per_mol_K": 3, "ωB97M-V_Gibbs_energy_at_1_bar_kJ_per_mol": {"298 K": 273, "500 K": 273, "700 K": 272}, "D3(BJ)_dispersion's_part_of_PBE0's_value_kJ_per_mol": -1.5}, "saddle_in_PBE0-D3(BJ)": {"imaginary_wavenumber_cm⁻¹": 1101, "breaking": [{"bond": "C–H", "length_Å": 1.663, "order": 0.31}, {"bond": "N–C", "length_Å": 1.524, "order": 0.9}], "forming": [{"bond": "N–H", "length_Å": 1.162, "order": 0.56}], "moving_hydrogen's_intrinsic_charge_e": 0.27, "centre's_intrinsic_charge_e": 0.68, "atoms_Å": "In 0.000 0.000 0.000; H -1.610 -0.114 0.588; H 0.813 -0.872 -1.227; C 0.177 1.187 3.310; C 0.844 2.020 2.239; N 1.360 1.187 1.140; C 2.294 1.957 0.215; C 3.608 1.394 0.638; H 0.872 0.448 3.712; H -0.700 0.661 2.924; H -0.156 1.820 4.134; H 0.159 2.774 1.845; H 1.707 2.551 2.661; H 2.186 3.026 0.411; H 1.968 1.783 -0.827; H 4.410 2.103 0.822; H 2.361 0.741 1.525; H 3.949 0.552 0.034"}}, "rates": {"method": "Transition-state theory for this one path, with no tunnelling or recrossing. It's capped where the step or its reverse would outrun the collisions of hard spheres 5 Å across. It's the forward rate alone, in the high-pressure limit, so a small molecule at a reactor's pressure can be far slower, and a surface far faster. The rates aren't checked against measurements, and an error of 10 kJ/mol changes one 8-fold at 300 °C. The methods share their entropies, whose error can be tenfold too, and isn't in the spread.", "200 °C": {"log10_of_the_rate_per_s": {"ωB97M-V": -17.1, "PBE0-D3(BJ)": -15.5, "r²SCAN-D4": -14.8, "ωB97M(2)": -17.3, "CCSD(T)": -16.8}, "spread_across_methods_in_powers_of_ten": 2.5, "in_ωB97M-V": {"set_by": "the saddle", "ΔH_kJ_per_mol": 274, "log10_of_the_prefactor_of_exp(−ΔH/RT)_per_s": 13.1}}, "300 °C": {"log10_of_the_rate_per_s": {"ωB97M-V": -11.7, "PBE0-D3(BJ)": -10.4, "r²SCAN-D4": -9.9, "ωB97M(2)": -11.9, "CCSD(T)": -11.5}, "spread_across_methods_in_powers_of_ten": 2.1, "in_ωB97M-V": {"set_by": "the saddle", "ΔH_kJ_per_mol": 274, "log10_of_the_prefactor_of_exp(−ΔH/RT)_per_s": 13.2}}, "400 °C": {"log10_of_the_rate_per_s": {"ωB97M-V": -8.0, "PBE0-D3(BJ)": -6.9, "r²SCAN-D4": -6.4, "ωB97M(2)": -8.1, "CCSD(T)": -7.7}, "spread_across_methods_in_powers_of_ten": 1.8, "in_ωB97M-V": {"set_by": "the saddle", "ΔH_kJ_per_mol": 274, "log10_of_the_prefactor_of_exp(−ΔH/RT)_per_s": 13.3}}}, "species": [{"species": "InH2(NEt2)", "name": "(diethylamido)dihydridoindium", "formula": "C4H12InN", "spin": "singlet", "starts_relaxed": {"by the learned potential": 32, "by DFT, until clearly higher": 3}, "in_PBE0-D3(BJ)": {"bonds_to_the_centre": [{"ligand": "H", "count": 1, "distances_Å": {"In–H": 1.709}, "bond_order": 0.93, "relaxed_force_constant_N_per_m": 198, "ligand's_intrinsic_charge_e": -0.17}, {"ligand": "H", "count": 1, "distances_Å": {"In–H": 1.719}, "bond_order": 0.93, "relaxed_force_constant_N_per_m": 191, "ligand's_intrinsic_charge_e": -0.17}, {"ligand": "NEt2", "count": 1, "distances_Å": {"In–N": 2.026}, "bond_order": 1.01, "relaxed_force_constant_N_per_m": 282, "ligand's_intrinsic_charge_e": -0.29}], "angles_degrees": {"H–In–H": [129], "H–In–N": [110, 121]}, "centre's_charge_e": {"intrinsic": 0.63, "Bader": 1.22}, "dipole_moment_D": 0.55, "highest_filled_level_eV": -5.97, "orbital_gap_eV": 4.77, "zero_point_energy_kJ_per_mol": 394.7, "entropy_at_298_K_J_per_mol_K": 404, "strongest_harmonic_infrared_bands_[cm⁻¹,km/mol]": [[582, 113], [1827, 166], [1852, 157], [2955, 80], [2966, 93]], "atoms_Å": "In 0.000 0.000 0.000; H -1.195 -0.808 0.917; H 0.489 -0.273 -1.625; C -0.222 1.554 2.903; C 0.950 2.091 2.114; N 1.073 1.526 0.792; C 2.121 2.141 0.005; C 3.537 1.794 0.449; H -0.130 0.478 3.073; H -1.166 1.732 2.382; H -0.278 2.042 3.877; H 0.850 3.185 2.027; H 1.866 1.924 2.699; H 2.000 3.235 0.026; H 2.001 1.840 -1.040; H 4.271 2.279 -0.198; H 3.734 2.118 1.472; H 3.698 0.714 0.399"}}, {"species": "InH2(NHEt)", "name": "(ethylamido)dihydridoindium", "formula": "C2H8InN", "spin": "singlet", "starts_relaxed": {"by the learned potential": 32, "by DFT, until clearly higher": 2}, "in_PBE0-D3(BJ)": {"bonds_to_the_centre": [{"ligand": "H", "count": 2, "distances_Å": {"In–H": 1.715}, "bond_order": 0.93, "relaxed_force_constant_N_per_m": 194, "ligand's_intrinsic_charge_e": -0.18}, {"ligand": "NHEt", "count": 1, "distances_Å": {"In–N": 2.013}, "bond_order": 1.03, "relaxed_force_constant_N_per_m": 298, "ligand's_intrinsic_charge_e": -0.33}], "angles_degrees": {"H–In–H": [131], "H–In–N": [114, 115]}, "centre's_charge_e": {"intrinsic": 0.69, "Bader": 1.23}, "dipole_moment_D": 0.38, "highest_filled_level_eV": -6.38, "orbital_gap_eV": 5.22, "zero_point_energy_kJ_per_mol": 246.4, "entropy_at_298_K_J_per_mol_K": 352, "strongest_harmonic_infrared_bands_[cm⁻¹,km/mol]": [[455, 140], [543, 155], [1161, 107], [1844, 321], [3115, 75]], "atoms_Å": "In 0.000 0.000 0.000; H 0.583 1.096 1.183; H -1.574 -0.239 -0.631; C 3.211 -2.535 0.285; C 2.827 -1.239 -0.412; N 1.434 -1.174 -0.786; H 3.007 -3.395 -0.357; H 2.634 -2.661 1.204; H 4.274 -2.549 0.538; H 3.471 -1.105 -1.293; H 3.048 -0.396 0.250; H 1.184 -1.877 -1.465"}}, {"species": "C2H4", "name": "ethylene", "formula": "C2H4", "smiles": "C=C", "spin": "singlet"}], "run_times": ["search over shapes, conformers and spins, with the learned potential OrbMol-v2, 3 runs (6 to 18 atoms): 14 to 137 s each on 4 vCPUs (AMD EPYC).", "PBE0-D3(BJ) relaxations and vibrations, in the DFT code (18 atoms): 242 s on 8 vCPUs (AMD EPYC).", "single points in four functionals, with PBE0's charges and bond orders, in the DFT code, 2 runs (18 atoms): 100 to 163 s each on 8 vCPUs (AMD EPYC).", "PBE0-D3(BJ) relaxations and vibrations, in the DFT code, 2 runs (6 to 12 atoms): 10 to 98 s each on 4 vCPUs (AMD EPYC).", "single points in four functionals, with PBE0's charges and bond orders, in the DFT code, 2 runs (6 to 12 atoms): 17 to 78 s each on 4 vCPUs (AMD EPYC).", "PBE0 single points without and with spin–orbit coupling, in the DFT code, 4 runs (6 to 18 atoms): 3 to 23 s each on 4 vCPUs (AMD EPYC).", "CCSD(T) in a triple-zeta basis, and MP2 in a quadruple-zeta one, in the DFT code, 3 runs (12 to 18 atoms): 33 to 272 s each on 16 vCPUs (AMD EPYC).", "CCSD(T) in a triple-zeta basis, and MP2 in a quadruple-zeta one, in the DFT code (6 atoms): 5 s on 4 vCPUs (AMD EPYC).", "search for the saddle point, with the learned potential OrbMol-v2 (18 atoms): 320 s on 4 vCPUs (AMD EPYC).", "PBE0-D3(BJ) saddle search and vibrations, in the DFT code (18 atoms): 129 s on 8 vCPUs (AMD EPYC)."]}